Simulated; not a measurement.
{"formula": "Sc3Ni2Rh", "space_group": "P4/mmm", "property": "orbital make-up of the electronic states", "method": {"name": "r²SCAN, with Löwdin's projections of the states", "program": "our DFT code", "known_error": "In our tests on 61 crystals, our DFT code and VASP agreed within 0.05 eV on a centre and 1 point on a share nine times in ten, but another choice of orbitals often changes a share by 10 to 60% of itself, and typically moves a centre by 0.1 eV, or by 0.3 for an early metal's d and 0.7 for a metal's p."}, "notes": ["Our DFT code projects the states on free atoms' orbitals, made orthogonal by Löwdin's method, and our own script averages over energy, so counts and shares are approximate.", "A shell's centre is the mean energy of the middle 80% of its filled states, over all its element's atoms, and its marks are the means around their 10% and 90% points. Its count includes its share of the bonds, so a formally empty shell has one too.", "Energies are from the Fermi level, and states are counted down to −12 eV, or −17 for Sc 3d. A shell may have gaps between its marks, so its centre is a mean and needn't be a level. Weight in a distant band can pull a mark far out, and the centre too.", "Densities of states are of both spins, and are converged to about 5%, except beside narrow peaks and in dips. Those at the Fermi level are averaged over about 0.1 eV, so beside a steep edge they take in its tail.", "The rest of the states lies in shells that aren't named, such as most elements' outer s, or in no orbital, as between the atoms. Most metals' empty p shells aren't projected on, so their neighbours' counts and shares take in part of that weight.", "The d shell of Sc is wide enough to take in part of the neighbours' states, so its weight in the filled states and at the Fermi level can be too high."], "values": {"filled_shells": {"Sc 3d": {"electrons_per_atom": 1.9, "centre_eV": -2.36, "lower_mark_eV": -4.0, "upper_mark_eV": -0.5}, "Ni 3d": {"electrons_per_atom": 8.9, "centre_eV": -2.1, "lower_mark_eV": -2.9, "upper_mark_eV": -1.3}, "Rh 4d": {"electrons_per_atom": 8.4, "centre_eV": -2.92, "lower_mark_eV": -4.0, "upper_mark_eV": -1.7}}, "states_at_the_fermi_level_per_eV_per_atom": 0.53, "mean_states_per_eV_per_atom_in_ranges_from_the_fermi_level": {"−1.5 to 0 eV": 0.55, "−0.3 to 0 eV": 0.57, "0 to 0.3 eV": 0.57, "0 to 1.5 eV": 0.88}, "shares_at_the_fermi_level_percent": {"Sc 3d": 40, "Ni 3d": 28, "Rh 4d": 7, "the rest": 25}, "states_at_the_fermi_level_per_eV_per_atom_of_its_element": {"Sc 3d": 0.42, "Ni 3d": 0.44, "Rh 4d": 0.24}}, "structure": {"cell": {"a": 3.162, "c": 9.554}, "sites": [["Sc", "1a", 0, 0, 0], ["Sc", "2g", 0, 0, 0.3286], ["Ni", "2h", 0.5, 0.5, 0.1639], ["Rh", "1d", 0.5, 0.5, 0.5]], "relaxed_in": "r²SCAN", "starting_structure": "a calculated one from the Open Quantum Materials Database"}, "ground_state": {"method": "r²SCAN", "program": "our DFT code", "energy_above_hull_meV_per_atom": 6, "magnetic_order": "none"}, "notes_on_the_results": {"notes": ["Within 1.5 eV of the Fermi level the density of states, per eV and atom and averaged over about 0.1 eV, is highest (1.48) at +1.20 eV. Within 1.5 eV of the Fermi level it is lowest (0.38) at −0.85 eV."]}, "run_times": {"this_property": ["Our DFT code, r²SCAN single point with density of states (6 atoms, 484 k-points, 3,087-point k-mesh for the density of states): 25 s on 4 vCPUs (AMD EPYC)."]}}